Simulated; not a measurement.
{"formula": "K3SnCl6", "space_group": "R-3", "property": "relaxed structure and formation energy", "method": {"name": "r²SCAN+rVV10", "program": "dft"}, "notes": ["DFT took every step of the relaxation. No distortion of lower symmetry was looked for, except any that an order of spins or orbitals brings, so the crystal may be unstable against one.", "The values with spin–orbit coupling rest on a further run, with no atom moved. All the others leave it out.", "The hull is built from a list of measured and predicted phases of these elements, in the same method. Most of those were relaxed by a learned potential and then loosely by DFT, which in a few left the potential's cell as it was.", "A label such as Sn1 counts that element's sites, in the structure's order.", "The formation energy is relative to bcc K, grey Sn and Cl₂ molecules.", "The gap of a halide in r²SCAN+rVV10 is typically 25 to 35% too narrow, by our tests."], "caution": "Some of these results are doubtful; see the notes after them.", "structure": {"cell": {"a": 13.008, "c": 12.42}, "sites": [["K", "18f", 0.0476, 0.2842, 0.1387], ["Sn", "3a", 0, 0, 0], ["Sn", "3b", 0, 0, 0.5], ["Cl", "18f", 0.03, 0.2043, 0.8913], ["Cl", "18f", 0.0661, 0.178, 0.3875]], "relaxed_in": "r²SCAN+rVV10", "before_relaxation": {"source": "a calculated one from the Alexandria database", "space_group": "R-3", "cell": {"a": 12.915, "c": 14.998}, "sites": [["K", "18f", 0.0384, 0.2603, 0.1923], ["Sn", "3a", 0, 0, 0], ["Sn", "3b", 0, 0, 0.5], ["Cl", "18f", 0.0252, 0.1916, 0.8893], ["Cl", "18f", 0.0344, 0.1733, 0.4063]]}}, "values": {"formation_energy_eV_per_atom": -1.863, "energy_above_hull_meV_per_atom": 49, "cohesive_energy_eV_per_atom": 3.27, "band_gap_eV": 1.27, "gap_is_direct": false, "least_direct_gap_eV": 1.46, "density_g_per_cm3": 2.46, "volume_Å3_per_atom": 30.34, "magnetic_order": "none", "formation_energy_with_spin_orbit_eV_per_atom": -1.861, "band_gap_with_spin_orbit_eV": 1.27, "least_direct_gap_with_spin_orbit_eV": 1.46, "dimensions_of_bonding": 3, "is_polar": false, "nearest_neighbours_Å": {"Sn–Cl": 2.46, "K–Cl": 3.02}, "neighbours": {"K": "7 Cl at 3.02 to 3.44 Å", "Sn1": "6 Cl at 2.83 Å [SnCl₆ octahedron, angles 81 to 99°]", "Sn2": "6 Cl at 2.46 Å [SnCl₆ octahedron]", "Cl1": "1 Sn at 2.83 Å and 4 K at 3.02 to 3.22 Å", "Cl2": "1 Sn at 2.46 Å and 3 K (1 at 3.24, 1 at 3.27 and 1 at 3.44 Å)"}, "shortest_distances_of_other_pairs_Å": {"K–Sn": 3.84}, "lowest_mixture_of_other_formulas": [{"formula": "K2SnCl6", "space_group": "P2_1/c", "share_of_atoms": 0.45, "formation_energy_eV_per_atom": -1.794, "structure_is_from": "the Materials Project"}, {"formula": "K2SnCl4", "space_group": "Cc", "share_of_atoms": 0.35, "formation_energy_eV_per_atom": -1.847, "structure_is_by_analogy": true}, {"formula": "KCl", "space_group": "Fm-3m", "share_of_atoms": 0.2, "formation_energy_eV_per_atom": -2.288, "structure_is_from": "the Materials Project"}], "energy_above_that_mixture_meV_per_atom": 49, "lower_form_from_a_second_start": {"space_group": "R-3", "cell": {"a": 12.242, "c": 14.389}, "sites": [["K", "18f", 0.036, 0.3124, 0.0905], ["Sn", "3a", 0, 0, 0], ["Sn", "3b", 0, 0, 0.5], ["Cl", "18f", 0.0212, 0.2025, 0.894], ["Cl", "18f", 0.1316, 0.1838, 0.4017]]}}, "notes_on_the_results": {"notes": ["The crystal's relaxation moved far from the starting structure.", "Started from a learned potential's guess instead, DFT relaxes the crystal into another form, with space group R-3 and 31.12 Å³ per atom, which is 5 meV per atom lower, and which the energy above the hull doesn't count.", "Neighbours in that form: K has 8 Cl at 3.03 to 3.77 Å. Sn1 has 6 Cl at 2.81 Å [SnCl₆ octahedron, angles 87 to 93°]. Sn2 has 6 Cl at 2.46 Å [SnCl₆ octahedron]. Cl1 has 1 Sn at 2.81 Å and 4 K at 3.03 to 3.22 Å. Cl2 has 1 Sn at 2.46 Å and 4 K (2 at 3.25, 1 at 3.64 and 1 at 3.77 Å). The shortest K–Sn distance is 3.85 Å.", "The other values and the later notes are of the crystal, and not of that form.", "No moments survive from a start with parallel spins.", "The band gap is indirect, from the zone-boundary point k = (0, 1, 0.5) to Γ. The least direct gap lies at Γ. Here k is in the reciprocal axes of the conventional cell."], "on_the_method": {"known_error": "On compounds with a large volume per atom in our tests, it missed measured formation enthalpies by 0.06 eV per atom and volumes by 1.7% on average. Its competing phases and elements may have used any of our builds. Put on one zero, their energies agreed within 0.13 meV per atom in nine of ten, but about one magnetic run in fifty ended in another state."}}, "run_times": {"relaxation_and_ground_state": ["The learned potential PET-MAD, first guess at the structure, which DFT may not use (20 atoms): 15 s on 4 vCPUs (Intel Xeon).", "r²SCAN+rVV10 single point, 4 runs (20 atoms): from 5 s (3×3×3 k-mesh, spin-polarised) to 12 s (81 k-points) on 16 vCPUs, summing to 36 s.", "r²SCAN+rVV10 single point (20 atoms, 3×3×3 k-mesh): 16 s on 4 vCPUs (Intel Xeon).", "r²SCAN+rVV10 relaxation, 4 runs (20 atoms, 3×3×3 k-mesh): from 8 s (2 steps) to 20 s (11 steps) on 16 vCPUs, summing to 45 s.", "r²SCAN+rVV10 single point with band energies, 2 runs (20 atoms, 3×3×3 k-mesh): 11 s (bands at 40 k-points) and 11 s (bands at 6 k-points) on 16 vCPUs (Intel Xeon).", "r²SCAN+rVV10+SOC single point with band energies (20 atoms, 3×3×3 k-mesh, bands at 10 k-points): 27 s on 16 vCPUs (Intel Xeon).", "Together these used 37 vCPU-minutes."]}}